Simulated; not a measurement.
{"formula": "SrCrRuP2", "space_group": "I-4m2", "property": "magnetocrystalline anisotropy and orbital moments", "method": {"name": "r²SCAN with spin–orbit coupling, in the projected form, by second variation, summed by tetrahedra", "program": "dft", "known_error": "On 20 ferromagnetic metals in our tests, given their measured structures and orders, it had the measured easy direction for 16 and the anisotropy constant within a factor of two for 10, but another order can reverse its sign. r²SCAN has no unique form for spins that can tilt. On 60 random magnets with small cells, in the DFT code but with smearing, older PAW data and coarser k-meshes, the spin–orbit part in its multicollinear form, which we trust less, differed from the projected form's by a median of 21%, and had the other sign for 6. In the projected form, second variation came within 10% of self-consistent runs for 56 of the 58 of those that had both."}, "notes": ["The anisotropy is for 0 K, and includes the dipolar energy. We haven't tested the orbital moments against measurements.", "The remaining notes are on the crystal's structure and ground state.", "r²SCAN can give a metal moments that are too large, or that the real one lacks, and can choose the wrong order."], "structure": {"cell": {"a": 3.985, "c": 11.664}, "sites": [["Sr", "2a", 0, 0, 0], ["Cr", "2c", 0, 0.5, 0.25], ["Ru", "2d", 0, 0.5, 0.75], ["P", "4e", 0, 0, 0.3547]], "relaxed_in": "r²SCAN", "starting_structure": "a calculated one from the Alexandria database"}, "values": {"anisotropy_constant_MJ_per_m3": 0.89, "anisotropy_energy_meV_per_magnetic_atom": 0.52, "easy_axis": "c", "direction_is_clear_of_the_k_point_error": true, "orbital_moments_μB": {"spins along c": {"Cr": 0.017, "Ru": -0.002, "P": 0.003}, "spins along a": {"Cr": 0.007, "Ru": -0.004, "P": 0.001}}}, "ground_state": {"method": "r²SCAN", "program": "dft", "energy_above_hull_meV_per_atom": 0, "magnetic_order": "antiferromagnetic"}, "notes_on_the_results": {"notes": ["In the calculated order, spins are parallel out to 5.64 Å, and opposed in all of the Cr–Cr pairs at 6.48 Å and in none at 7.97 Å. The real crystal's pattern can be another.", "Spin–orbit coupling is added to the collinear state by second variation. In r²SCAN the spin moments within atomic spheres are Cr ±2.52, Ru ±0.07, P ±0.07 μB.", "The easy axis is c. Spins at right angles to it, along a, cost 0.52 meV per magnetic atom more, so K = 0.89 MJ/m³, to within about 0.03 from the k-points and how they are summed.", "In meV per magnetic atom, the energy along a less that along c is made of +0.58 from spin–orbit coupling in second variation with smearing, −0.02 from removing the smearing and −0.04 from the dipolar fields between the atoms (without a sample's shape). Half the change in each element's spin–orbit energy is Sr +0.00, Cr +0.25, Ru +0.29, P +0.01. That splits what two elements cause together equally between them, and would add up to the first part if second order were exact.", "Orbital moments are means over a site's atoms, projected on orthogonalised (Löwdin) atomic orbitals, in second variation, and positive where parallel to the atom's spin.", "The dipolar part is summed over the spin density of the run without spin–orbit coupling. It leaves out each atom's field on itself, taking an atom to be all the points that lie nearest to it. With touching spheres as the atoms, it would be −0.03 meV per magnetic atom, in place of −0.04.", "In its projected form, r²SCAN sees the spin density only along the direction that is being tested, so a tilt of the spins away from that direction has no exchange field.", "The finest k-mesh has 1,600 points. The directions' energies are summed on it by tetrahedra, which have no smearing but converge more slowly with the k-mesh. The density, the spin and orbital moments and the elements' shares have a Gaussian smearing of 0.1 eV. The PAW data and the cutoff, of 528 eV, are the defaults of the DFT code."]}, "run_times": {"this_property": ["r²SCAN single point (10 atoms, 200 k-points, spin-polarised): 19 s on 4 vCPUs (Intel Xeon).", "NumPy and SciPy, dipolar sum over the spin density: 5 s on 4 vCPUs (Intel Xeon).", "r²SCAN single point with force-theorem magnetic anisotropy, continued from the converged state (10 atoms, 200 k-points, 1,600-point k-mesh for the non-self-consistent bands, spin-polarised): 4.1 min on 4 vCPUs (Intel Xeon).", "Together these used 18 vCPU-minutes."]}}